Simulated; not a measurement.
{"formula": "Co2Ti3V(PO4)6", "space_group": "P1", "property": "orbital make-up of the electronic states", "method": {"name": "r²SCAN+U (U = 2.3 eV on Co, 1.4 eV on Ti and 1 eV on V), with Löwdin's projections of the states", "program": "our DFT code", "known_error": "In our tests on eleven compounds of Cr to Ni, VASP's U, which acts on other orbitals than our DFT code's, gave the d states 1 to 9 points more of the valence edge, in one made the lowest empty state another band's, and moved the d states' centre up by up to 0.4 eV and the anion's p down by up to 0.6 in the five where those were compared, while another choice of orbitals often changes a share by 10 to 60% of itself."}, "notes": ["Our DFT code projects the states on free atoms' orbitals, made orthogonal by Löwdin's method, and our own script averages over energy, so counts and shares are approximate.", "A shell's centre is the mean energy of the middle 80% of its filled states, over all its element's atoms, and its marks are the means around their 10% and 90% points. Its count includes its share of the bonds, so a formally empty shell has one too.", "What a shell has below the lowest energy that is counted, as in the 2s bands of N, O and F, is left out, so its count can be short.", "Energies are from the valence-band top, and states are counted down to −12 eV. A shell may have gaps between its marks, so its centre is a mean and needn't be a level. Weight in a distant band can pull a mark far out, and the centre too.", "The U lowers the filled states of the shell that it acts on and raises the empty ones, so these figures depend on its size.", "The shares of the highest filled and the lowest empty state are means over any states that are degenerate with them. Those within 0.3 eV can differ, since a flatter band nearby can outweigh that state.", "The rest of the states lies in shells that aren't named, such as most elements' outer s, or in no orbital, as between the atoms. Most metals' empty p shells aren't projected on, so their neighbours' counts and shares take in part of that weight.", "The remaining notes are on the crystal's structure and ground state.", "In our tests on oxides, the gap in r²SCAN with a U missed measured ones by 0.5 eV on average, and was about as often too wide as too narrow.", "r²SCAN+U can choose the wrong magnetic order, or give one to a crystal that really has none.", "With a U, an order of the d orbitals can distort a crystal far more than it really does."], "caution": "The crystal's structure or ground state is in some doubt; see the notes after the results.", "structure": {"cell": {"a": 8.436, "b": 8.448, "c": 8.477, "alpha": 60.92, "beta": 61.1, "gamma": 61.12}, "sites": [["Co", "1a", 0, 0, 0], ["Co", "1a", 0.4959, 0.4966, 0.4921], ["Ti", "1a", 0.1346, 0.1345, 0.1337], ["Ti", "1a", 0.3496, 0.3505, 0.3478], ["Ti", "1a", 0.8521, 0.853, 0.8514], ["V", "1a", 0.6376, 0.634, 0.6343], ["P", "1a", 0.0391, 0.4568, 0.7364], ["P", "1a", 0.2419, 0.9492, 0.5379], ["P", "1a", 0.4556, 0.7385, 0.0371], ["P", "1a", 0.5393, 0.2421, 0.9489], ["P", "1a", 0.7373, 0.0386, 0.4554], ["P", "1a", 0.9488, 0.5383, 0.2396], ["O", "1a", 0.0552, 0.2617, 0.8965], ["O", "1a", 0.0833, 0.938, 0.7346], ["O", "1a", 0.1126, 0.4906, 0.3064], ["O", "1a", 0.1707, 0.9939, 0.3835], ["O", "1a", 0.236, 0.4447, 0.5761], ["O", "1a", 0.2601, 0.8984, 0.0561], ["O", "1a", 0.3084, 0.1129, 0.4909], ["O", "1a", 0.3847, 0.1716, 0.9913], ["O", "1a", 0.4027, 0.7545, 0.5514], ["O", "1a", 0.4421, 0.5775, 0.2344], ["O", "1a", 0.492, 0.3071, 0.1127], ["O", "1a", 0.4973, 0.6717, 0.883], ["O", "1a", 0.5533, 0.4037, 0.7547], ["O", "1a", 0.5777, 0.2364, 0.4414], ["O", "1a", 0.6172, 0.8048, 0.9958], ["O", "1a", 0.6697, 0.8836, 0.4957], ["O", "1a", 0.7368, 0.0838, 0.9369], ["O", "1a", 0.7545, 0.5505, 0.3996], ["O", "1a", 0.8033, 0.9954, 0.617], ["O", "1a", 0.8854, 0.4982, 0.6661], ["O", "1a", 0.8976, 0.0558, 0.261], ["O", "1a", 0.9384, 0.7362, 0.0815], ["O", "1a", 0.9935, 0.3848, 0.1673], ["O", "1a", 0.995, 0.6185, 0.8026]], "relaxed_in": "r²SCAN+U (U = 2.3 eV on Co, 1.4 eV on Ti and 1 eV on V)", "starting_structure": "a calculated one from the Materials Project"}, "values": {"filled_shells": {"Co 3d": {"electrons_per_atom": 7.2, "centre_eV": -4.22, "lower_mark_eV": -7.0, "upper_mark_eV": -2.1}, "Ti 3d": {"electrons_per_atom": 1.9, "centre_eV": -5.82, "lower_mark_eV": -9.4, "upper_mark_eV": -1.2}, "V 3d": {"electrons_per_atom": 3.1, "centre_eV": -2.97, "lower_mark_eV": -8.0, "upper_mark_eV": -0.6}, "P 3p": {"electrons_per_atom": 1.0, "centre_eV": -7.63, "lower_mark_eV": -8.8, "upper_mark_eV": -4.8}, "O 2p": {"electrons_per_atom": 5.0, "centre_eV": -5.38, "lower_mark_eV": -9.0, "upper_mark_eV": -3.0}}, "shares_within_0.3_eV_of_the_valence_band_top_percent": {"Ti 3d": 63, "Co 3d": 22, "O 2p": 9, "P 3p": 1, "the rest": 4}, "shares_within_0.3_eV_of_the_conduction_band_bottom_percent": {"Ti 3d": 76, "O 2p": 11, "V 3d": 4, "Co 3d": 3, "P 3p": 2, "the rest": 4}, "shares_of_the_highest_filled_state_percent": {"Ti 3d": 63, "Co 3d": 21, "O 2p": 10, "P 3p": 1, "V 3d": 1, "the rest": 4}, "shares_of_the_lowest_empty_state_percent": {"Ti 3d": 64, "Co 3d": 19, "O 2p": 10, "V 3d": 1, "the rest": 6}, "other_spins_edge_below_the_valence_band_top_eV": 2.38, "other_spins_edge_above_the_conduction_band_bottom_eV": 0.19, "top_and_bottom_have_opposite_spins": false}, "ground_state": {"method": "r²SCAN+U", "program": "our DFT code", "energy_above_hull_meV_per_atom": 16, "magnetic_order": "ferrimagnetic", "kind_of_order_is_decided_in_this_method": false}, "notes_on_the_results": {"notes": ["The remaining notes are on the crystal's structure and ground state.", "The crystal's structure is within 0.1 Å of space group R3.", "The crystal's relaxation began in space group R3 with 36 atoms in the primitive cell, and didn't keep that symmetry.", "The lowest calculated mixture of competing phases rests on the fitted energy of Co, with which that metal's compounds are usually off by 0.1 eV for each of its atoms, and seldom by over 0.3. Alloys and other metal-rich compounds of Co are left out in r²SCAN+U, and one of them might lower the mixture.", "The magnetic order is undecided, since the lowest states are too close to rank with confidence.", "The electrons with a U may settle in several states, and this is the lowest that a search found in this cell."]}, "run_times": {"this_property": ["Our DFT code, r²SCAN+U single point with density of states (36 atoms, 100 k-points, 8×8×8 k-mesh for the density of states, spin-polarised): 12 min on 16 vCPUs (AMD EPYC)."]}}